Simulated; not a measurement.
{"formula": "Lu2NiGeO6", "space_group": "R-3", "property": "magnetic ground state among collinear orders", "method": {"name": "r²SCAN+U (U = 2.4 eV on Ni)", "program": "dft", "known_error": "On oxides and halides with a U in our tests, it told rightly whether a magnet has a net moment or is an antiferromagnet in 158 of 184, missed measured ordered moments by 0.3 μB on average, and gave an order to 10 of 11 that really have none. Its competing phases and elements may have used any of our builds. Put on one zero, their energies agreed within 0.13 meV per atom in nine of ten, but about one magnetic run in fifty ended in another state."}, "notes": ["The moments are spins alone, and a site's is that within a sphere whose radius is about 0.4 of its atom's shortest bond.", "In our tests on oxides of divalent Mn or Ni, the gap in r²SCAN with a U was mostly too narrow, by up to 1.8 eV."], "caution": "Some of these results are doubtful; see the notes after them.", "structure": {"cell": {"a": 5.405, "c": 12.856}, "sites": [["Lu", "6c", 0, 0, 0.2668], ["Ni", "3a", 0, 0, 0], ["Ge", "3b", 0, 0, 0.5], ["O", "18f", 0.0283, 0.4126, 0.2522]], "relaxed_in": "r²SCAN+U (U = 2.4 eV on Ni)", "starting_structure": "a calculated one from the Alexandria database"}, "values": {"magnetic_order": "antiferromagnetic", "kind_of_order_is_decided_in_this_method": true, "net_moment_μB_per_formula_unit": 0.0, "site_moments_μB": {"Ni": [1.7, -1.7], "O": [0.03, -0.03]}, "list_of_orders": [{"order": "spins opposed in all of the Ni–Ni pairs at 5.30 Å", "energy_meV_per_magnetic_atom": -1.5}, {"order": "the ground state's order (spins opposed in 2/3 of the Ni–Ni pairs at 5.30 Å)", "energy_meV_per_magnetic_atom": -1.5}, {"order": "spins opposed in 1/3 of the Ni–Ni pairs at 5.30 Å", "energy_meV_per_magnetic_atom": -1.0}, {"order": "parallel spins", "energy_meV_per_magnetic_atom": 0}]}, "ground_state": {"method": "r²SCAN+U", "program": "dft", "energy_above_hull_meV_per_atom": 99}, "notes_on_the_results": {"notes": ["By their coarse meshes of k-points, the list's energies can be several meV off.", "Spins are opposed in 2/3 of the Ni–Ni pairs at 5.30 Å and in 2/3 at 5.40 Å. The spins form alternating (012) layers, 3.8 Å apart.", "This is the lowest state found from five collinear starts. The list's distances and energies, per Ni, are from rougher runs with fewer k-points, on the structure relaxed from parallel spins. With the full k-points, and relaxed only where that promised a gain, this state lies 1.5 meV per Ni below parallel spins. Relaxing this order promised next to no gain, so its structure is the one to which the parallel start relaxed. The list leaves out the state without moments, which lies at +2518."]}}